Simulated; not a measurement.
{"formula": "ScAg2Au", "space_group": "I-4m2", "property": "relaxed structure and formation energy", "method": {"name": "r²SCAN", "program": "our DFT code", "known_error": "On alloys and other crystals with few anions or none in our tests, it missed measured formation enthalpies by 0.05 eV per atom and volumes by 1.5% on average. Its competing phases and elements may have used any of our builds. Put on one zero, their energies agreed within 0.13 meV per atom in nine of ten, but about one magnetic run in fifty ended in another state."}, "notes": ["A learned potential took the relaxation's first steps, and DFT finished it. No distortion of lower symmetry was looked for, except any that an order of spins or orbitals brings, so the crystal may be unstable against one.", "The values with spin–orbit coupling rest on a further run, with no atom moved. All the others leave it out. In our tests on six compounds, our DFT code and VASP differed by 0.01 eV per atom on average in the coupling's effect on the formation energy.", "The hull is built from a list of measured and predicted phases of these elements, in the same method. Most of those were relaxed by a learned potential and then loosely by DFT, which in a few left the potential's cell as it was.", "In our tests the cohesive energies of 22 transition metals missed by 0.4 eV per atom on average, and a compound carries its elements' errors in proportion.", "The states at the Fermi level are averaged over about 0.1 eV.", "A label such as Ag1 counts that element's sites, in the structure's order.", "The formation energy is relative to hcp Sc (ferromagnetic in r²SCAN, unlike the real metal; the moments lower that metal by about 40 meV per Sc atom), fcc Ag and fcc Au.", "Our list of phases has no other structure of this formula, so none was compared."], "values": {"formation_energy_eV_per_atom": -0.389, "energy_above_hull_meV_per_atom": 73, "cohesive_energy_eV_per_atom": 3.69, "band_gap_eV": 0.0, "states_at_fermi_level_per_eV_per_atom": 0.44, "unenhanced_sommerfeld_coefficient_mJ_per_K2_per_mol_of_atoms": 1.04, "density_g_per_cm3": 10.55, "volume_Å3_per_atom": 18.01, "magnetic_order": "none", "formation_energy_with_spin_orbit_eV_per_atom": -0.4, "band_gap_with_spin_orbit_eV": 0.0, "states_at_fermi_level_with_spin_orbit_per_eV_per_atom": 0.44, "dimensions_of_bonding": 3, "is_polar": false, "nearest_neighbours_Å": {"Ag–Ag": 2.91, "Sc–Ag": 2.91, "Sc–Au": 2.91}, "neighbours": {"Sc": "8 Ag (4 at 2.91 and 4 at 3.01 Å) and 4 Au at 2.91 Å [cuboctahedron]", "Ag1": "4 Ag at 2.91 Å, 4 Au at 2.91 Å and 4 Sc at 3.01 Å [cuboctahedron]", "Ag2": "4 Sc at 2.91 Å, 4 Ag at 2.91 Å and 4 Au at 3.01 Å [cuboctahedron]", "Au": "4 Sc at 2.91 Å and 8 Ag (4 at 2.91 and 4 at 3.01 Å) [cuboctahedron]"}, "lowest_mixture_of_other_formulas": [{"formula": "ScAgAu", "space_group": "I4mm", "share_of_atoms": 0.75, "formation_energy_eV_per_atom": -0.616, "structure_is_from": "OQMD"}, {"formula": "Ag", "share_of_atoms": 0.25}], "energy_above_that_mixture_meV_per_atom": 73}, "structure": {"cell": {"a": 4.254, "c": 7.963}, "sites": [["Sc", "2a", 0, 0, 0], ["Ag", "2b", 0, 0, 0.5], ["Ag", "2c", 0, 0.5, 0.25], ["Au", "2d", 0, 0.5, 0.75]], "relaxed_in": "r²SCAN", "before_relaxation": {"source": "a calculated one from the Alexandria database", "space_group": "I-4m2", "cell": {"a": 4.274, "c": 8.108}, "sites": [["Sc", "2a", 0, 0, 0], ["Ag", "2b", 0, 0, 0.5], ["Ag", "2c", 0, 0.5, 0.25], ["Au", "2d", 0, 0.5, 0.75]]}}, "notes_on_the_results": {"notes": ["No lower state came from starting with parallel or opposed spins."]}, "run_times": {"relaxation_and_ground_state": ["The learned potential PET-MAD, first guess at the structure, which DFT may not use (4 atoms): 11 s on 4 vCPUs (Intel Xeon).", "Our DFT code, r²SCAN single point, 8 runs: from 9 s (4 atoms, 432 k-points, light settings) to 38 s (8 atoms, 216 k-points, spin-polarised, light settings) on 4 vCPUs (Intel Xeon), summing to 2.3 min.", "Our DFT code, r²SCAN single point (8 atoms, 300 k-points, spin-polarised, light settings): 18 s on 16 vCPUs (Intel Xeon).", "Our DFT code, r²SCAN relaxation (4 atoms, 600 k-points, 4 steps): 26 s on 4 vCPUs (Intel Xeon).", "Our DFT code, r²SCAN relaxation (4 atoms, 3,456 k-points, 6 steps): 31 s on 16 vCPUs (Intel Xeon).", "Our DFT code, r²SCAN single point with band energies (4 atoms, 600 k-points, bands at 301 k-points): 29 s on 4 vCPUs (Intel Xeon).", "Our DFT code, r²SCAN single point with density of states (4 atoms, 2,025 k-points): 31 s on 4 vCPUs (Intel Xeon).", "Our DFT code, r²SCAN+SOC single point with density of states (4 atoms, 2,025 k-points): 21 s on 16 vCPUs (Intel Xeon).", "Together these used 34 vCPU-minutes."]}}